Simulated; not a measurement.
{"formula": "LiZnN", "space_group": "F-43m", "property": "relaxed structure and ground state", "method": {"name": "vdW-DF2", "program": "VASP 6.6.1", "in_general": "The crystal is relaxed with density functional theory in VASP, a plane-wave PAW code, using vdW-DF2, a nonlocal van der Waals functional, with spin. DFT starts from a learned potential's guess (PET-MAD or PET-OMat) where that lies near the starting structure, and from the starting structure too where the guess goes far. A few collinear magnetic orders are tried wherever a moment survives, and the relaxation keeps the starting symmetry unless such an order lowers it. All this is at 0 K, for perfectly ordered crystals, without zero-point energy, spin–orbit coupling or a Hubbard U. VASP gives the energies, forces and stresses, and our own optimiser moves the atoms and the cell, with the stress corrected for the finite cutoff."}, "values": {"volume_Å3_per_atom": 10.6, "density_g_per_cm3": 4.51, "formation_energy_eV_per_atom": -0.354, "band_gap_eV": 0.33, "least_direct_gap_eV": 0.33, "magnetic_order": "none"}, "structure": {"cell": {"a": 5.03}, "sites": [["Li", "4a", 0, 0, 0], ["Zn", "4b", 0.5, 0.5, 0.5], ["N", "4c", 0.25, 0.25, 0.25]], "relaxed_in": "vdW-DF2", "starting_structure": "a measured one from the Crystallography Open Database", "before_relaxation": {"space_group": "F-43m", "cell": {"a": 4.877}, "sites": [["Li", "4a", 0, 0, 0], ["Zn", "4b", 0.5, 0.5, 0.5], ["N", "4c", 0.25, 0.25, 0.25]]}}, "measured": ["Measured at an unlisted temperature: a = 4.877 Å (Juza and Hund, Naturwissenschaften 33, 121, 1946; COD 1528616). Cells that old were often given in kX units, and so may be 0.2% too short. The relaxed volume is 9.7% larger."], "notes_on_the_results": {"notes": ["Relaxed LiZnN: space group F-43m, 3 atoms in the primitive cell, 10.60 Å³ per atom, 4.51 g/cm³", "Neighbours: Li has 4 N at 2.18 Å and 6 Zn at 2.51 Å [LiN₄ tetrahedron]. Zn has 4 N at 2.18 Å and 6 Li at 2.51 Å [ZnN₄ tetrahedron]. N has 4 Li at 2.18 Å and 4 Zn at 2.18 Å [NLi₄Zn₄ cube]. The shortest Li–Li distance is 3.56 Å and Zn–Zn 3.56 Å.", "Formation energy: −0.354 eV per atom, from bcc Li (space group Im-3m), hcp Zn (space group P6_3/mmc) and N₂ molecules.", "Magnetism: no moments survive from a start with parallel spins.", "Band gap (vdW-DF2): 0.33 eV, direct, at Γ."]}, "run_times": {"this_calculation": ["VASP, vdW-DF2 single point, 3 runs (3 atoms): from 9 s (5×5×5 k-mesh, spin-polarised, light settings) to 14 s (9×9×9 k-mesh) on 16 vCPUs, summing to 37 s.", "The learned potential PET-OMat, finite-difference Hessian to precondition DFT's relaxation (3 atoms): 8 s on 4 vCPUs (Intel Xeon).", "VASP, vdW-DF2 relaxation (3 atoms, 7×7×7 k-mesh, 3 steps): 18 s on 16 vCPUs (Intel Xeon).", "VASP, vdW-DF2 single point with band energies (3 atoms, 9×9×9 k-mesh, bands at 134 k-points): 18 s on 16 vCPUs (AMD EPYC).", "Together these used 20 vCPU-minutes."]}}